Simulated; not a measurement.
{"formula": "KN3", "space_group": "I4/mcm", "property": "effective masses", "method": {"name": "r²SCAN without spin–orbit coupling or phonons, as the bare bands' conductivity masses, averaged over each edge's carriers at 300 K", "program": "The DFT code and BoltzTraP2 26.3.1", "known_error": "In our tests against HSE06 with spin–orbit coupling, r²SCAN's mean masses were 8% off for the electrons of 12 semiconductors and 13% off for the holes of nine, which were mostly too light."}, "notes": ["A carrier's mass is the harmonic mean over directions.", "The distance to the next band is the least at one k-point, among the states within 0.1 eV of the edge.", "Coordinates of k are in the reciprocal axes of the conventional cell.", "The remaining notes are on the crystal's structure and ground state.", "r²SCAN makes azides too stable beside N₂. So an azide can seem stable though the real one would release energy by giving off N₂.", "The gap in r²SCAN is typically 20 to 30% too narrow, by our tests."], "values": {"electron_mass_mₑ": 1.2, "electron_masses_by_direction_mₑ": {"in the ab plane": 1.0, "along c": 2.2}, "electron_density_of_states_mass_mₑ": 1.3, "effective_density_of_conduction_states_at_300_K_per_cm3": 3.6e+19, "conduction_bottom_at": "zone-boundary point k = (0, 0, 1)", "distance_to_the_next_conduction_band_eV": 0.12, "hole_mass_mₑ": 1.9, "hole_masses_by_direction_mₑ": {"in the ab plane": 1.4, "along c": 13}, "hole_density_of_states_mass_mₑ": 2.5, "effective_density_of_valence_states_at_300_K_per_cm3": 1e+20, "valence_top_at": "zone-boundary point k = (0, 0, 1)", "distance_to_the_next_valence_band_eV": 0.26}, "structure": {"cell": {"a": 6.101, "c": 7.018}, "sites": [["K", "4a", 0, 0, 0.25], ["N", "4d", 0, 0.5, 0], ["N", "8h", 0.1363, 0.6363, 0]], "relaxed_in": "r²SCAN", "starting_structure": "a measured one from the Crystallography Open Database"}, "ground_state": {"method": "r²SCAN", "program": "dft", "energy_above_hull_meV_per_atom": 0, "magnetic_order": "none"}, "run_times": {"this_property": ["r²SCAN single point with band energies, 3 runs (8 atoms, 4×4×4 k-mesh): from 7 s (bands at 46 k-points) to 8 s (bands at 67 k-points) on 4 vCPUs (AMD EPYC), summing to 23 s.", "r²SCAN single point with band energies, 2 runs (8 atoms, 4×4×4 k-mesh, bands at 320 k-points): 4 s each on 16 vCPUs (AMD EPYC).", "BoltzTraP2, band interpolation and Boltzmann transport (8 atoms, 5 bands, 260 irreducible k-points): 9 s on 4 vCPUs (Intel Xeon).", "Together these used 4.3 vCPU-minutes."]}}